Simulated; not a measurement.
{"formula": "Sc4Ag", "space_group": "I4/mmm", "property": "orbital make-up of the electronic states", "method": {"name": "r²SCAN, with Löwdin's projections of the states", "program": "our DFT code", "known_error": "In our tests on 61 crystals, our DFT code and VASP agreed within 0.05 eV on a centre and 1 point on a share nine times in ten, but another choice of orbitals often changes a share by 10 to 60% of itself, and typically moves a centre by 0.1 eV, or by 0.3 for an early metal's d and 0.7 for a metal's p."}, "notes": ["Our DFT code projects the states on free atoms' orbitals, made orthogonal by Löwdin's method, and our own script averages over energy, so counts and shares are approximate.", "A shell's centre is the mean energy of the middle 80% of its filled states, over all its element's atoms, and its marks are the means around their 10% and 90% points. Its count includes its share of the bonds, so a formally empty shell has one too.", "Energies are from the Fermi level, and states are counted down to −12 eV, or −17 for Sc 3d. A shell may have gaps between its marks, so its centre is a mean and needn't be a level. Weight in a distant band can pull a mark far out, and the centre too.", "Densities of states are of both spins, and are converged to about 5%, except beside narrow peaks and in dips. Those at the Fermi level are averaged over about 0.1 eV, so beside a steep edge they take in its tail.", "The rest of the states lies in shells that aren't named, such as most elements' outer s, or in no orbital, as between the atoms. Most metals' empty p shells aren't projected on, so their neighbours' counts and shares take in part of that weight.", "The d shell of Sc is wide enough to take in part of the neighbours' states, so its weight in the filled states and at the Fermi level can be too high.", "The remaining notes are on the crystal's structure and ground state.", "r²SCAN can give a metal moments that are too large, or that the real one lacks, and can choose the wrong order."], "values": {"filled_shells": {"Sc 3d": {"electrons_per_atom": 1.8, "centre_eV": -1.01, "lower_mark_eV": -3.0, "upper_mark_eV": -0.2}, "Ag 4d": {"electrons_per_atom": 9.7, "centre_eV": -5.37, "lower_mark_eV": -5.8, "upper_mark_eV": -4.9}}, "states_at_the_fermi_level_per_eV_per_atom": 0.81, "mean_states_per_eV_per_atom_in_ranges_from_the_fermi_level": {"−1.5 to 0 eV": 0.97, "−0.3 to 0 eV": 0.75, "0 to 0.3 eV": 1.03, "0 to 1.5 eV": 1.37}, "shares_at_the_fermi_level_percent": {"Sc 3d": 78, "Ag 4d": 1, "the rest": 20}, "states_at_the_fermi_level_per_eV_per_atom_of_its_element": {"Sc 3d": 0.8, "Ag 4d": 0.057}}, "structure": {"cell": {"a": 3.353, "c": 20.688}, "sites": [["Sc", "4e", 0, 0, 0.1938], ["Sc", "4e", 0, 0, 0.415], ["Ag", "2a", 0, 0, 0]], "relaxed_in": "r²SCAN", "starting_structure": "a calculated one from the Alexandria database"}, "ground_state": {"method": "r²SCAN", "program": "our DFT code", "energy_above_hull_meV_per_atom": 50, "magnetic_order": "ferromagnetic"}, "notes_on_the_results": {"notes": ["Within 1.5 eV of the Fermi level the density of states, per eV and atom and averaged over about 0.1 eV, is highest (1.91) at +1.30 eV. Within 1.5 eV of the Fermi level it is lowest (0.67) at the lower end of that range."]}, "run_times": {"this_property": ["Our DFT code, r²SCAN single point with density of states (5 atoms, 11×11×11 k-mesh, 20×20×20 k-mesh for the density of states, spin-polarised): 49 s on 16 vCPUs (Intel Xeon)."]}}